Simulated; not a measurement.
{"formula": "Ce2Hf2O7", "space_group": "Fd-3m", "property": "orbital make-up of the electronic states", "method": {"name": "r²SCAN+U (U = 1 eV on Ce), with Löwdin's projections of the states", "program": "dft", "known_error": "We haven't tested it with a U on an f shell, and without a U another choice of orbitals often changes a share by 10 to 60% of itself, and typically moves a centre by 0.1 eV, or by 0.3 for an early metal's d and 0.7 for a metal's p."}, "notes": ["The DFT code projects the states on free atoms' orbitals, made orthogonal by Löwdin's method, and our own script averages over energy, so counts and shares are approximate.", "A shell's centre is the mean energy of the middle 80% of its filled states, over all its element's atoms, and its marks are the means around their 10% and 90% points. Its count includes its share of the bonds, so a formally empty shell has one too.", "What a shell has below the lowest energy that is counted, as in the 2s bands of N, O and F, is left out, so its count can be short.", "Energies are from the valence-band top, and states are counted down to −12 eV. A shell may have gaps between its marks, so its centre is a mean and needn't be a level. Weight in a distant band can pull a mark far out, and the centre too.", "The U lowers the filled states of the shell that it acts on and raises the empty ones, so these figures depend on its size.", "The shares of the highest filled and the lowest empty state are means over any states that are degenerate with them. Those within 0.3 eV can differ, since a flatter band nearby can outweigh that state.", "The rest of the states lies in shells that aren't named, such as most elements' outer s, or in no orbital, as between the atoms. Most metals' empty p shells aren't projected on, so their neighbours' counts and shares take in part of that weight.", "The d shell of Ce is wide enough to take in part of the neighbours' states, so its weight in the filled states can be too high.", "These states are calculated without spin–orbit coupling, which would split Ce 4f and Hf 5d.", "The remaining notes are on the crystal's structure and ground state.", "In our tests on UO₂, CeO₂ and CeF₃, the gap in r²SCAN+U was about 1 to 3 eV too narrow (against the measured gaps in Chen and Kaltsoyannis, J. Phys. Chem. C 126, 11426, 2022; Lukens et al., Chemical Science, 2023; and Itoh et al., Journal of Luminescence, 2009).", "r²SCAN+U can choose the wrong magnetic order, or give one to a crystal that really has none."], "caution": "The crystal's structure or ground state is in some doubt; see the notes after the results.", "values": {"filled_shells": {"Ce 5d": {"electrons_per_atom": 1.1, "centre_eV": -4.95, "lower_mark_eV": -5.9, "upper_mark_eV": -3.5}, "Ce 4f": {"electrons_per_atom": 1.2, "centre_eV": -0.41, "lower_mark_eV": -3.8, "upper_mark_eV": 0.0}, "Hf 5d": {"electrons_per_atom": 1.7, "centre_eV": -5.29, "lower_mark_eV": -6.2, "upper_mark_eV": -3.7}, "O 2p": {"electrons_per_atom": 4.9, "centre_eV": -4.32, "lower_mark_eV": -5.9, "upper_mark_eV": -3.0}}, "shares_within_0.3_eV_of_the_valence_band_top_percent": {"Ce 4f": 98, "O 2p": 1}, "shares_within_0.3_eV_of_the_conduction_band_bottom_percent": {"Ce 4f": 92, "Ce 5d": 6, "O 2p": 1, "Hf 5d": 1, "the rest": 1}, "shares_of_the_highest_filled_state_percent": {"Ce 4f": 98, "O 2p": 2}, "shares_of_the_lowest_empty_state_percent": {"Ce 4f": 71, "Ce 5d": 24, "O 2p": 3, "Hf 5d": 1, "the rest": 1}, "other_spins_edge_below_the_valence_band_top_eV": 2.5, "other_spins_edge_above_the_conduction_band_bottom_eV": 0.5, "top_and_bottom_have_opposite_spins": false}, "structure": {"origin_choice": 2, "cell": {"a": 10.717}, "sites": [["Ce", "16c", 0, 0, 0], ["Hf", "16d", 0.5, 0.5, 0.5], ["O", "8a", 0.125, 0.125, 0.125], ["O", "48f", 0.4188, 0.125, 0.125]], "relaxed_in": "r²SCAN+U (U = 1 eV on Ce)", "starting_structure": "a calculated one from the Alexandria database"}, "ground_state": {"method": "r²SCAN+U", "program": "dft", "energy_above_hull_meV_per_atom": 0, "magnetic_order": "ferromagnetic", "kind_of_order_is_decided_in_this_method": false}, "notes_on_the_results": {"notes": ["The remaining notes are on the crystal's structure and ground state.", "The magnetic order is undecided, since the lowest states are too close to rank with confidence.", "The gap depends on the order: in r²SCAN+U and on the same k-points, another state, with opposed spins and no net moment, has a gap that is 0.12 eV wider.", "The electrons with a U may settle in several states, and this is the lowest that a search found in this cell."]}, "run_times": {"this_property": ["r²SCAN+U single point with density of states (22 atoms, 5×5×5 k-mesh, 11×11×11 k-mesh for the density of states, spin-polarised): 3.3 min on 16 vCPUs (Intel Xeon)."]}}